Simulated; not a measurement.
{"formula": "Pd3PtCu12", "space_group": "P4/mmm", "property": "electric field gradients and quadrupole couplings", "method": {"name": "r²SCAN", "program": "dft", "known_error": "In our tests on 74 crystals, 83 quadrupole couplings of various elements lay typically 10% from the measured ones, and within 25% four times in five, though small ones can be far off."}, "notes": ["Spin–orbit coupling is left out, which can move the gradients at and beside Pt. In our tests it moved some heavy elements' by next to nothing, and Bi's in Bi₂Se₃ by over half."], "caution": "Some of these results are doubtful; see the notes after them.", "values": {"sites": null}, "structure": {"cell": {"a": 3.678, "c": 14.682}, "sites": [["Pd", "1a", 0, 0, 0], ["Pd", "2g", 0, 0, 0.2496], ["Pt", "1b", 0, 0, 0.5], ["Cu", "1c", 0.5, 0.5, 0], ["Cu", "1d", 0.5, 0.5, 0.5], ["Cu", "2h", 0.5, 0.5, 0.2495], ["Cu", "4i", 0, 0.5, 0.1248], ["Cu", "4i", 0, 0.5, 0.3746]], "relaxed_in": "r²SCAN", "starting_structure": "a calculated one from the Alexandria database"}, "ground_state": {"method": "r²SCAN", "program": "dft", "energy_above_hull_meV_per_atom": 3, "magnetic_order": "none"}, "notes_on_the_results": {"notes": ["The gradients are for atoms at rest. Vzz is the tensor's principal value of largest size, in 10²¹ V/m², and η its asymmetry. A site's number counts its element's sites in the structure's order. None is given as a value, since a gradient at Pt didn't settle.", "The gradient at Pt didn't settle, since its Vzz of about −0.45 changes by 0.45 on a coarser mesh of k-points.", "Vzz at other sites: Pd1 −0.02, Pd2 +0.03, Cu1 +2.76, Cu2 +3.29, Cu3 +2.73, Cu4 +2.78, Cu5 +3.05. Vzz at Pd is unsure, since it changes much with the k-points.", "At another element's site that isn't called unsure, a coarser mesh of k-points may change the gradient by up to a quarter, or by 0.04 × 10²¹ V/m² where it is small."]}, "run_times": {"this_property": ["r²SCAN single point with electric field gradients (16 atoms, 864 k-points, 800 eV cutoff): 88 s on 16 vCPUs (Intel Xeon).", "r²SCAN single point with electric field gradients (16 atoms, 484 k-points, 800 eV cutoff): 4.3 min on 4 vCPUs (Intel Xeon).", "Together these used 41 vCPU-minutes."]}}